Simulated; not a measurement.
{"film": "densified amorphous SiO₂", "guest": "Co", "charge": "0", "method": "Plane-wave PAW DFT in our DFT code, at Γ, in fixed periodic cells with one added atom of the guest. Many starts were proposed by a learned potential, and r²SCAN found every structure here, with a cutoff of 330 eV, coarse grids and a held total spin. Energies are single points at those structures, with a free spin and the program's search for lower electronic states, in r²SCAN, r²SCAN+rVV10 and PBEsol at 570 eV, and in HSE06 and DD-PBE0 at 510 eV. (The cutoffs are smooth, and the program's warnings quote their upper ends, 10% higher.) Another method may prefer another site, spin or path than r²SCAN's. DD-PBE0 is PBE0 with 1/ε∞ of exact exchange, here 0.43. A full shell with a wide gap was tested for a magnetic state only in r²SCAN. There is no spin–orbit coupling, and no thermal or zero-point term. A cell's highest filled and lowest empty Kohn–Sham levels are given where they lie at the guest, shifted for its images, which can put them outside the gap.", "cells": "The film is modelled by 5 periodic cells, with no surface, which were chosen from 12 for a low energy and a wide gap. Each was built from chosen groups, with no dangling bond, by Wooten, Winer and Weaire's bond switching on our own rough springs, at a chosen 2.7 g/cm³, so its chemistry is assumed, and a deposited film has more defects. The learned potential PET-MAD-S 1.6 then relaxed each, with or without a brief anneal, and kept whichever of 40 or more local disturbances lowered it, and r²SCAN+rVV10 relaxed it to zero stress. This record uses 2 of them.", "check_against_measurements": "This film and charge haven't been checked. In the method's main check, which it missed, singly charged ions' barriers in SiO₂ and As₂Se₃ were about a quarter too low. Six looser comparisons were from 56% too low to 31% too high, and four disputed or doubtful measurements were missed by factors of 2 to 9.", "known_errors": "Cells' barriers scatter by a median 21% of their mean. A missed chain leaves a barrier too high, and a missed site too low. Searched twice as hard from another seed, 11 barriers under 2.8 eV moved by a mean of 7% (37% at worst). Higher ones are usually too high: 11 moved by a mean of 12% (39% at worst), mostly downwards. The RPA, at r²SCAN's structures, differed from 113 full shells' barriers by a mean of 4%, and VASP's r²SCAN from 14 barriers by 1%. In cells four times as large, 9 barriers at charge +1 moved by a mean of 1.4%, and 3 other saddles weren't found again. Real films have rarer and deeper traps, and other defects, than a few small cells do.", "film_alone": {"atoms_in_a_cell": {"Si": 40, "O": 80}, "density_g_per_cm3": 2.57, "r²SCAN_permittivity_at_Γ_as_a_median_of_three_cells": {"static": 4.32, "optical": 2.33}, "gap_at_Γ_eV": {"r²SCAN": 6.37, "r²SCAN+rVV10": 6.26, "PBEsol": 5.62, "HSE06": 7.54, "DD-PBE0": 10.23}}, "definitions": "A cell's barrier is the highest top on the lowest chain of hops found that takes the guest from its lowest site to a site at least 10 Å away, and counts from the lowest site. The search, in r²SCAN, pulled the guest from the low sites in many directions, ran elastic bands between some of them, converged the saddles that mattered, and relaxed to both sides of each. The other methods were run only at the first site and r²SCAN's one or two highest tops, so they can miss their own highest. It's that atom's own barrier, with no field and no other defect. The charge is the whole cell's, and the barrier has no correction for its images. The film's strain energy is that of its atoms as they stand, with the guest taken away, over the untouched film. Its lasting change compares the last site with the first, each emptied and relaxed. Two of the film's atoms count as bonded up to 0.33 Å over their covalent radii's sum, unless both are Si, Ge, B or P and they share two or more N, O or C neighbours. A bond is listed as broken or made only if their distance also changes by over 0.5 Å, and a metal's contacts with metals, Si or Ge aren't listed.", "this_charge's_mean_energy_over_the_stablest_at_mid-gap_eV": {"r²SCAN": 0.7, "HSE06": 0.97}, "mean_barrier_eV": {"r²SCAN": 1.76, "r²SCAN+rVV10": 1.74, "PBEsol": 1.51, "HSE06": 1.92, "DD-PBE0": 2.33}, "methods_spread_percent_of_r²SCAN's": 47, "methods_agree_on_the_cells'_order": true, "rates": {"about": "log₁₀ of the rate a second of such a move, from each method's mean barrier, with an assumed prefactor of 10¹³ a second, no field, and the film and the charge unchanged. An error of 0.2 eV is 1.5 powers of ten at 400 °C.", "100 °C": {"r²SCAN": -10.8, "r²SCAN+rVV10": -10.5, "PBEsol": -7.4, "HSE06": -12.9, "DD-PBE0": -18.5, "r²SCAN's_slowest_and_fastest_cells": [-12.8, -8.8]}, "400 °C": {"r²SCAN": -0.2, "r²SCAN+rVV10": 0.0, "PBEsol": 1.7, "HSE06": -1.4, "DD-PBE0": -4.4, "r²SCAN's_slowest_and_fastest_cells": [-1.3, 0.9]}}, "by_cell": {"cell 1": {"search": "451 pulls and 20 bands met 131 sites and 32 converged saddles, in 12,153 force calls, of which the last 3,860 gained little or nothing.", "barrier_eV": {"r²SCAN": 1.91, "r²SCAN+rVV10": 1.88, "PBEsol": 1.53, "HSE06": 2.1, "DD-PBE0": 2.58}, "r²SCAN": {"lowest_site": {"film's_bonds_changed": {"broken": {"Si–O": 1}}, "neighbours_Å": "O 1.84, O 2.15, O 2.31, Si 2.35", "guest's_Bader_charge_e": 0.92, "cell's_moment_μB": 3.0, "guest's_Hirshfeld_moment_μB": 2.6, "highest_filled_level": {"over_the_film's_valence_edge_eV": 2.63, "share_on_the_guest": 0.38}, "lowest_empty_level": {"over_the_film's_valence_edge_eV": 4.32, "share_on_the_guest": 0.85}, "film's_strain_energy_eV": 5.57, "atoms_within_3.6_Å_of_the_guest_xyz": "O -0.38 0.36 -1.76; O -2.02 0.56 0.49; O 1.00 1.85 0.95; Si 2.12 -0.94 0.35; Si 0.78 0.07 -2.81; O -1.21 -0.52 2.61; O -1.01 2.90 -0.30; Si -2.57 -0.26 1.81; O 2.71 -0.03 1.65; Si -2.37 2.12 0.03; Si 0.52 3.18 0.11; O 1.31 -1.48 -2.70; Si 2.37 1.52 1.83; O 2.17 -2.51 0.77; O 2.00 1.12 -2.66; O 3.40 -0.76 -0.71; O -1.25 -3.30 0.50"}, "highest_top": {"distance_from_the_lowest_site_Å": 1.1, "film's_bonds_changed_since_then": {"made": {"Si–O": 1}}, "neighbours_Å": "O 2.05, O 2.09", "guest's_Bader_charge_e": 0.34, "cell's_moment_μB": 3.0, "guest's_Hirshfeld_moment_μB": 2.35, "highest_filled_level": {"over_the_film's_valence_edge_eV": 4.96, "share_on_the_guest": 0.42}, "film's_strain_energy_eV": 0.51, "atoms_within_3.6_Å_of_the_guest_xyz": "O 1.70 0.63 -0.96; O -1.47 1.38 0.56; Si -1.89 0.52 1.92; O -0.59 -2.64 0.63; Si 2.82 -0.06 0.09; O 0.36 -2.39 -1.84; Si -2.14 -2.19 0.65; O -2.56 -0.92 1.57; O 2.70 -1.60 0.51; O -0.76 0.41 3.06; Si 1.85 0.74 -2.61; O -2.58 -1.98 -0.89; Si -1.77 2.92 0.08; O 1.64 2.87 0.99; Si 0.22 -3.40 -0.56; O 3.11 0.83 1.42"}, "hops": [{"top_eV": 1.91, "neighbours_at_the_top_Å": "O 2.05, O 2.09", "next_site_eV": 0.36, "neighbours_there_Å": "O 1.80, O 2.08, Si 2.28", "guest_moves_Å": 1.2, "film's_largest_move_Å": 2.4, "lesser_sites_passed": 1}, {"top_eV": 1.83, "neighbours_at_the_top_Å": "O 2.25, O 2.27, O 2.32", "next_site_eV": 1.46, "neighbours_there_Å": "O 2.27, O 2.32", "guest_moves_Å": 5.7, "film's_largest_move_Å": 1.1, "lesser_sites_passed": 7}, {"top_eV": 1.68, "neighbours_at_the_top_Å": "O 1.92, O 2.12, O 2.28, Si 2.28", "next_site_eV": 1.48, "neighbours_there_Å": "O 1.79, O 1.97, Si 2.31", "guest_moves_Å": 4.7, "film's_largest_move_Å": 0.9, "lesser_sites_passed": 5}, {"top_eV": 1.85, "neighbours_at_the_top_Å": "O 2.00, O 2.03, O 2.27", "next_site_eV": 1.54, "neighbours_there_Å": "O 2.07, O 2.17, O 2.28, Si 2.33", "guest_moves_Å": 0.5, "film's_largest_move_Å": 1.5}], "film's_bonds_changed_at_the_end": {"made": {"Si–O": 1}}, "lasting_change_in_the_film_eV": 0.0}}, "cell 2": {"search": "254 pulls and 18 bands met 97 sites and 24 converged saddles, in 7,728 force calls, of which the last 3,760 gained little or nothing.", "barrier_eV": {"r²SCAN": 1.61, "r²SCAN+rVV10": 1.6, "PBEsol": 1.48, "HSE06": 1.75, "DD-PBE0": 2.08}, "r²SCAN": {"lowest_site": {"film's_bonds_changed": {"broken": {"Si–O": 1}}, "neighbours_Å": "O 1.82, O 2.10, Si 2.30, O 2.34", "guest's_Bader_charge_e": 0.9, "cell's_moment_μB": 3.0, "guest's_Hirshfeld_moment_μB": 2.58, "highest_filled_level": {"over_the_film's_valence_edge_eV": 2.78, "share_on_the_guest": 0.38}, "lowest_empty_level": {"over_the_film's_valence_edge_eV": 4.55, "share_on_the_guest": 0.87}, "film's_strain_energy_eV": 5.79, "atoms_within_3.6_Å_of_the_guest_xyz": "O 1.23 -0.77 -1.09; O -1.70 -0.34 -1.19; Si 0.51 2.02 0.97; O -1.98 -0.32 1.20; Si -2.95 -0.21 -0.12; O -1.05 2.58 1.27; Si 2.57 -0.29 -1.79; Si -1.49 -0.45 -2.81; Si -1.63 -0.41 2.81; O -0.23 0.40 -3.33; O 1.28 2.03 2.43; O -0.38 -1.37 3.11; O 1.32 3.18 0.08; O 1.81 -2.21 2.00"}, "highest_top": {"distance_from_the_lowest_site_Å": 3.6, "film's_bonds_changed_since_then": {"made": {"Si–O": 1}}, "neighbours_Å": "O 2.18, O 2.24, Si 2.41", "guest's_Bader_charge_e": 0.33, "cell's_moment_μB": 3.0, "guest's_Hirshfeld_moment_μB": 2.37, "highest_filled_level": {"over_the_film's_valence_edge_eV": 4.03, "share_on_the_guest": 0.45}, "lowest_empty_level": {"over_the_film's_valence_edge_eV": 5.23, "share_on_the_guest": 0.45}, "film's_strain_energy_eV": 1.03, "atoms_within_3.6_Å_of_the_guest_xyz": "O -0.03 -1.73 -1.32; O -0.25 2.22 -0.11; Si 0.42 1.90 1.42; Si 1.20 -2.52 -0.55; O -0.94 1.50 2.25; Si -0.95 2.35 -1.56; O -2.13 1.22 -1.73; O 1.73 1.22 2.16; O 0.67 -2.87 0.94; O 2.64 -1.77 -0.61; O 0.27 2.02 -2.58; Si -1.40 -2.28 -2.09"}, "hops": [{"top_eV": 1.31, "neighbours_at_the_top_Å": "O 1.97, O 2.19, O 2.23, Si 2.38", "next_site_eV": 0.97, "neighbours_there_Å": "O 2.14, O 2.23, O 2.26, Si 2.35", "guest_moves_Å": 1.2, "film's_largest_move_Å": 1.7}, {"top_eV": 1.61, "neighbours_at_the_top_Å": "O 2.18, O 2.24, Si 2.41", "next_site_eV": 1.34, "neighbours_there_Å": "O 2.37, O 2.45", "guest_moves_Å": 4.8, "film's_largest_move_Å": 0.7}, {"top_eV": 1.56, "neighbours_at_the_top_Å": "O 2.21, O 2.28, O 2.44", "next_site_eV": 1.01, "neighbours_there_Å": "O 2.09, O 2.19, O 2.20, Si 2.28", "guest_moves_Å": 4.1, "film's_largest_move_Å": 0.8, "lesser_sites_passed": 4}, {"top_eV": 1.25, "neighbours_at_the_top_Å": "O 2.26, Si 2.33, O 2.34, O 2.37", "next_site_eV": 0.58, "neighbours_there_Å": "O 1.80, O 2.17, Si 2.33", "guest_moves_Å": 1.8, "film's_largest_move_Å": 1.0}], "film's_bonds_changed_at_the_end": {"broken": {"Si–O": 1}, "made": {"Si–O": 1}}, "lasting_change_in_the_film_eV": 0.0}}}, "doubts": ["Some of these results are doubtful; see the notes after them."], "notes_on_the_results": {"doubts": ["At the highest top in cell 1, the state in PBEsol has a moment of about 1 μB, but the structure was found with 3.", "At the highest top in cell 1, the program questions the state or energy in r²SCAN, r²SCAN+rVV10, PBEsol, HSE06 and DD-PBE0 (changed_orbitals).", "At the highest top in cell 2, the state in PBEsol has a moment of about 1 μB, but the structure was found with 3.", "At the highest top in cell 2, the program questions the state or energy in PBEsol (changed_orbitals)."]}, "run_times": ["further relaxations at one charge, in r²SCAN at the searches' cutoff, in our DFT code, 2 runs (121 atoms): 271 to 316 s each on one H100.", "a stretch of the search for hops, in r²SCAN at the searches' cutoff, in our DFT code, 3 runs (121 atoms): 905 to 4,254 s each on one H100.", "bands that could complete a lower chain, in r²SCAN at the searches' cutoff, in our DFT code (121 atoms): 135 s on one H100.", "single points in r²SCAN, with the search for lower states, in our DFT code, 6 runs (120 to 121 atoms): 270 to 1,578 s each on 8 vCPUs (AMD EPYC 9755).", "single points in r²SCAN, then r²SCAN+rVV10, then PBEsol, with the search for lower states, in our DFT code, 6 runs (121 atoms): 325 to 720 s each on 8 vCPUs (AMD EPYC 9755).", "single points in HSE06, then DD-PBE0, with the search for lower states, in our DFT code, 6 runs (121 atoms): 43 to 75 s each on one H100.", "relaxations of the film with the guest taken out, in r²SCAN at the searches' cutoff, in our DFT code, 2 runs (120 atoms): 173 to 181 s each on 4 vCPUs (AMD EPYC 9755)."]}